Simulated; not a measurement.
{"formula": "Zr2Te3", "space_group": "C2/c", "property": "relaxed structure and formation energy", "method": {"name": "r²SCAN+rVV10", "program": "dft"}, "notes": ["A learned potential took the relaxation's first steps, and DFT finished it. No distortion of lower symmetry was looked for, except any that an order of spins or orbitals brings, so the crystal may be unstable against one.", "The values with spin–orbit coupling rest on a further run, with no atom moved. All the others leave it out.", "The hull is built from a list of measured and predicted phases of these elements, in the same method. Most of those were relaxed by a learned potential and then loosely by DFT, which in a few left the potential's cell as it was.", "In our tests the cohesive energies of 22 transition metals missed by 0.4 eV per atom on average, and a compound carries its elements' errors in proportion.", "The states at the Fermi level are averaged over about 0.1 eV.", "A label such as Zr1 counts that element's sites, in the structure's order.", "The formation energy is relative to ω-Zr (lower in r²SCAN+rVV10 than its usual form) and trigonal Te."], "structure": {"cell": {"a": 7.106, "b": 12.104, "c": 6.919, "beta": 109.17}, "sites": [["Zr", "4e", 0, 0.2411, 0.25], ["Zr", "4e", 0, 0.9216, 0.25], ["Te", "4c", 0.25, 0.25, 0], ["Te", "8f", 0.2283, 0.4222, 0.4986]], "relaxed_in": "r²SCAN+rVV10", "before_relaxation": {"source": "a calculated one from the Alexandria database", "space_group": "C2/c", "cell": {"a": 7.209, "b": 12.125, "c": 6.887, "beta": 108.99}, "sites": [["Zr", "4e", 0, 0.2366, 0.25], ["Zr", "4e", 0, 0.924, 0.25], ["Te", "4c", 0.25, 0.25, 0], ["Te", "8f", 0.2249, 0.4228, 0.4954]]}}, "values": {"formation_energy_eV_per_atom": -0.988, "energy_above_hull_meV_per_atom": 91, "cohesive_energy_eV_per_atom": 4.88, "band_gap_eV": 0.0, "states_at_fermi_level_per_eV_per_atom": 0.55, "unenhanced_sommerfeld_coefficient_mJ_per_K2_per_mol_of_atoms": 1.3, "density_g_per_cm3": 6.68, "volume_Å3_per_atom": 28.11, "magnetic_order": "none", "formation_energy_with_spin_orbit_eV_per_atom": -0.98, "band_gap_with_spin_orbit_eV": 0.0, "states_at_fermi_level_with_spin_orbit_per_eV_per_atom": 0.55, "dimensions_of_bonding": 3, "is_polar": false, "nearest_neighbours_Å": {"Zr–Te": 2.85}, "neighbours": {"Zr1": "6 Te (2 at 2.86, 2 at 2.91 and 2 at 2.93 Å) [ZrTe₆ octahedron, angles 83 to 95°]", "Zr2": "6 Te (2 at 2.85, 2 at 2.91 and 2 at 2.98 Å) [ZrTe₆ octahedron, angles 85 to 97°]", "Te1": "4 Zr (2 at 2.86 and 2 at 2.91 Å)", "Te2": "4 Zr at 2.85 to 2.98 Å"}, "shortest_distances_of_other_pairs_Å": {"Zr–Zr": 3.87}, "lowest_mixture_of_other_formulas": [{"formula": "Zr5Te8", "space_group": "C2/m", "share_of_atoms": 0.867, "formation_energy_eV_per_atom": -1.08, "structure_is_by_analogy": true}, {"formula": "ZrTe", "space_group": "P-6m2", "share_of_atoms": 0.133, "formation_energy_eV_per_atom": -1.074, "structure_is_from": "the Materials Project"}], "energy_above_that_mixture_meV_per_atom": 91}, "notes_on_the_results": {"notes": ["Through its 6 Te, each Zr shares edges with 7 Zr, and corners with 4 Zr (Zr–Te–Zr 172 to 180°).", "Another structure of this formula, one from the Materials Project in space group R-3, lies 89 meV per atom below the crystal. That structure has a formation energy of −1.077 eV per atom and 28.3 Å³ per atom, and is listed with 10 atoms in its primitive cell. On its own mesh of k-points, that structure's gap is zero in r²SCAN+rVV10.", "No lower state came from starting with parallel or opposed spins. The first, coarse run had moments, which died in the relaxation."], "on_the_method": {"known_error": "On compounds with a large volume per atom in our tests, it missed measured formation enthalpies by 0.06 eV per atom and volumes by 1.7% on average. Its competing phases and elements may have used any of our builds. Put on one zero, their energies agreed within 0.13 meV per atom in nine of ten, but about one magnetic run in fifty ended in another state."}}, "run_times": {"relaxation_and_ground_state": ["The learned potential PET-MAD, first guess at the structure, which DFT may not use (10 atoms): 9 s on 4 vCPUs (Intel Xeon).", "r²SCAN+rVV10 single point, 3 runs (10 atoms): from 7 s (120 k-points, light settings) to 17 s (5×5×5 k-mesh, light settings) on 4 vCPUs, summing to 35 s.", "r²SCAN+rVV10 single point, 9 runs: from 6 s (10 atoms, 5×5×5 k-mesh, spin-polarised, light settings) to 15 s (20 atoms, 60 k-points, spin-polarised, light settings) on 16 vCPUs (AMD EPYC), summing to 86 s.", "r²SCAN+rVV10 relaxation, 2 runs (10 atoms, 135 k-points, spin-polarised, 6 steps): 18 to 21 s each on 16 vCPUs (AMD EPYC).", "r²SCAN+rVV10 single point with band energies (10 atoms, 180 k-points, bands at 222 k-points): 17 s on 16 vCPUs (AMD EPYC).", "r²SCAN+rVV10 single point with density of states (10 atoms, 80 k-points, 640-point k-mesh for the density of states): 22 s on 16 vCPUs (Intel Xeon).", "r²SCAN+rVV10+SOC single point with density of states (10 atoms, 80 k-points, 640-point k-mesh for the density of states): 34 s on 16 vCPUs (AMD EPYC).", "Together these used 56 vCPU-minutes."]}}